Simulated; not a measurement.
{"formula": "DyFeO3", "space_group": "Pnma", "property": "band gap and magnetic moments under pressure", "method": {"name": "r²SCAN+U (U = 2.5 eV on Fe), from cells of slightly less and more volume with the shape and atoms relaxed, at 0 K", "program": "our DFT code", "known_error": "In our tests of r²SCAN on nine mostly stiff crystals without moments, the gap's dE/d ln V was on average 1.0 eV from the measured one and its dE/dP 7 meV per GPa, though a soft crystal's error per GPa can be many times that, and those tests say nothing of a magnet's slopes; none of those tests used our PAW files with 4f in the core."}, "notes": ["The remaining notes are on the crystal's structure and ground state.", "Dy is calculated as trivalent, with its 4f electrons held in the core, so their moment and levels are left out. Its PAW file is pslibrary's, regenerated with an added f projector that was set by agreement with VASP.", "In our tests on oxides, the gap in r²SCAN with a U missed measured ones by 0.5 eV on average, and was about as often too wide as too narrow.", "r²SCAN+U can choose the wrong magnetic order, or give one to a crystal that really has none."], "caution": "Some of these results are doubtful; see the notes after them.", "structure": {"cell": {"a": 5.599, "b": 7.617, "c": 5.272}, "sites": [["Dy", "4c", 0.0696, 0.25, 0.4803], ["Fe", "4a", 0, 0, 0], ["O", "4c", 0.4597, 0.25, 0.6132], ["O", "8d", 0.1956, 0.5581, 0.6928]], "relaxed_in": "r²SCAN+U (U = 2.5 eV on Fe)", "starting_structure": "a measured one from the Crystallography Open Database"}, "values": {"gap_slope_with_pressure_meV_per_GPa": null, "gap_slope_with_log_volume_eV": null, "least_direct_gap_slope_with_log_volume_eV": null, "log_moment_slope_with_log_volume": 0.12, "hydrostatic_bulk_modulus_GPa": 197}, "ground_state": {"method": "r²SCAN+U", "program": "our DFT code", "energy_above_hull_meV_per_atom": 0, "band_gap_eV": 2.68, "magnetic_order_without_4f_moments": "antiferromagnetic"}, "notes_on_the_results": {"notes": ["With 2% less and more volume (steps of 0.02 in ln V), and the shape and atoms relaxed, in the same magnetic order, the pressure changes by +4.11 and −3.77 GPa, which is a bulk modulus of 197 GPa. Each 1% of volume changes a by 0.26%, b by 0.40% and c by 0.34%.", "The r²SCAN+U gap changes by −16 meV when squeezed and by +8 meV when stretched. Those make no single slope. The squeezed side alone gives a dE/d ln V of 0.81 eV and the stretched side 0.40, and neither counts as a result.", "The least direct gap changes by −16 meV when squeezed and by +8 meV when stretched. Those make no single slope. The squeezed side alone gives a dE/d ln V of 0.81 eV and the stretched side 0.40, and neither counts as a result.", "The integral of the spin density's size, which is 0.89 μB per atom, changes by −0.25% when squeezed and by +0.24% when stretched, so d ln m/d ln V is 0.12."]}, "run_times": {"this_property": ["Our DFT code, r²SCAN+U relaxation in a fixed cell, 8 runs (20 atoms, 180 k-points, spin-polarised): from 24 s (2 steps) to 64 s (4 steps) on 16 vCPUs (AMD EPYC), summing to 5.6 min.", "Our DFT code, r²SCAN+U single point with band energies, 3 runs (20 atoms, 180 k-points, spin-polarised): from 23 s to 34 s (both of those: bands at 76 k-points) on 16 vCPUs (AMD EPYC), summing to 85 s.", "Together these used 1.9 vCPU-hours."]}}